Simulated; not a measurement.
{"formula": "ZnInGaO4", "space_group": "R3m", "property": "a dopant's or impurity's charge states, levels and formation energy", "of": {"defect": "Sr on In's site"}, "series": ["Guests on In's site in ZnInGaO4 (R3m)", "Sr on In's site in different crystals"], "results": {"r²SCAN": {"method": {"name": "r²SCAN supercell at one k-point, searched from several starting structures in PBEsol, corrected for its size, and set against HSE06's band edges, with the energies of the states that are stable or nearly so from a larger supercell of 175 atoms", "program": "VASP 6.6.1 for the supercells and the alignment of the band edges, and our DFT code for the host's permittivities, gap in HSE06 and competing phases, with our own scripts for the search, the relaxations and the size correction", "known_error": "As it's run here, 23 levels of single acceptors were 0.20 eV from measured ones on average, or 48% of their mean depth, and mostly too deep. It gave no value for 1 more, which may be the harder ones. The tests of the method as it's run here weren't blind: the calculation, and our rules for which values count, were refined after results on those cases had been seen, though nothing was fitted to them. With earlier builds and no larger supercell, a blind test missed our pass mark on 15 acceptors, whose depths were 0.20 eV from measured ones on average (75% of the mean depth), and mostly too large. Localised holes have come out as much as 0.8 eV too deep, which for Zn in Ga₂O₃ was 108% of the measured depth. Formation energies were checked only for 8 interstitial 3d metals in Si, and were 0.43 eV (16%) from measured ones on average, and mostly too low.", "formation_energies": "They are VASP's, all raised by 0.04 eV, which is our DFT code's difference from it on single points at a charge of −1, each with its own elements. That is because VASP's PAW files here are lighter."}, "values": {"host_band_gap_in_HSE06_eV": 3.03, "stable_charges": [1, 0, -1], "transition_levels": [{"charges": "+1/0", "above_valence_band_eV": null, "below_conduction_band_eV": null}, {"charges": "0/-1", "rests_on": "the carrier's orbital in the distorted cell without it, which avoids self-interaction", "below_conduction_band_eV": 2.33, "kind": "hole localised at the defect"}], "formation_energy_with_fermi_level_at_valence_band_top_eV": {"+1": 2.49, "0": 2.7, "-1": 3.39}, "formation_energy_with_fermi_level_in_mid_gap_eV": 1.88, "growth_for_these_energies": {"favours_the_defect": "most", "chemical_potentials_from_elements_at_0_K_eV": {"Sr": -5.3, "In": -2.98}, "in_equilibrium_with": ["the phases into which the crystal would decompose, in its place", "O₂ gas at 1000 K and 1 bar", "solid In₂O₃ from the Materials Project", "solid SrIn₂O₄ from the Materials Project"]}, "unpaired_electrons": {"+1": 0, "0": 1, "-1": 0}, "further_charges_may_be_stable": true}, "bader_charges": {"method": "Bader's partition of r²SCAN's density in our DFT code, on VASP's structures and spins, in units of e. They are usually much smaller than formal charges.", "by_the_cell's_charge": {"+1": {"guest": 1.6, "atom_that_it_replaces": 1.96, "nearest_neighbours": [{"element": "O", "count": 6, "mean_charge": -1.23, "in_the_perfect_crystal": -1.31}]}, "−1": {"guest": 1.58, "atom_that_it_replaces": 1.96, "nearest_neighbours": [{"element": "O", "count": 7, "mean_charge": -1.34, "in_the_perfect_crystal": -1.31}]}}}, "second_code": {"method": "Our DFT code repeated the stable states in r²SCAN as single points on VASP's structures and spins, with its own PAW files and its own energies of the elements. It then searched each for a lower electronic state, with the spin free and the atoms held. The structures, the band edges, any change in a larger supercell and any hydrogen-like estimate are taken from the first calculation, so those aren't checked. For a localised carrier only the closed shell at its structure was repeated, since its energy is taken from that.", "levels_above_valence_band": {"(0/−1)": {"dft_eV": 0.67, "difference_as_percent_of_the_gap": -0.7}}, "formation_energy_from_the_elements_in_mid_gap": {"VASP_eV": -0.48, "dft_eV": -0.44, "difference_as_percent": 8.3}, "search_by_charge": {"+1": "It found no state more than 0.05 eV lower.", "−1": "It found no state more than 0.05 eV lower."}}}, "HSE06": {"method": {"name": "HSE06 supercell at one k-point, with the atoms relaxed from where r²SCAN left them after a search in PBEsol, and corrected for its size, with r²SCAN's changes of energy in a larger supercell of 175 atoms", "program": "Our DFT code, after the semilocal runs in VASP 6.6.1, with our own scripts for the search, the relaxations and the size correction", "known_error": "As it's run here, 22 levels of single acceptors were 0.12 eV from measured ones on average, or 29% of their mean depth. It gave no value for 2 more, which may be the harder ones. The tests of the method as it's run here weren't blind: the calculation, and our rules for which values count, were refined after results on those cases had been seen, though nothing was fitted to them. It usually binds a localised hole less deeply than the study in r²SCAN does."}, "values": {"host_band_gap_eV": 3.06, "stable_charges": [1, -1], "transition_levels": [{"charges": "+1/-1", "above_valence_band_eV": 0.6, "below_conduction_band_eV": 2.46}], "further_charges_may_be_stable": true}}, "DD-RSH-CAM": {"method": {"name": "DD-RSH-CAM supercell at one k-point, with the atoms relaxed from where r²SCAN left them after a search in PBEsol, and corrected for its size, with r²SCAN's changes of energy in a larger supercell of 175 atoms", "program": "Our DFT code, after the semilocal runs in VASP 6.6.1, with our own scripts for the search, the relaxations and the size correction", "known_error": "As it's run here, 20 levels of single acceptors were 0.53 eV from measured ones on average, or 122% of their mean depth, and mostly too deep. We count that as a miss. It gave no value for 4 more, which may be the harder ones. The tests of the method as it's run here weren't blind: the calculation, and our rules for which values count, were refined after results on those cases had been seen, though nothing was fitted to them. Localised holes have come out over 1 eV too deep, which for Li in MgO is over 150% of the measured depth."}, "values": {"host_band_gap_eV": 4.49, "stable_charges": [1, -1], "further_charges_may_be_stable": true, "transition_levels": [{"charges": "+1/-1", "above_valence_band_eV": 1.72, "below_conduction_band_eV": 2.77}]}}}, "formation_energy_from_the_elements_in_mid_gap": {"about": "The guest comes from its element at 0 K, and any atom that it replaces returns to its own, so no compound limits their chemical potentials. The Fermi level is in the middle of HSE06's gap, and each method has its own lowest charge there. The elements have r²SCAN's structures and magnetic orders in each method, but for weak moments and moves worth under 0.05 eV, and any change that r²SCAN found in a larger supercell is added in each. Unless it's noted otherwise, the r²SCAN and rev-vdW-DF2 values are VASP's, shifted by our DFT code's difference from it on single points in r²SCAN. The HSE06 value comes from the same code and supercells as its levels, with no dispersion forces. The rev-vdW-DF2 value comes from single points in VASP on r²SCAN's structures and spins, at each charge within 0.5 eV of the lowest in r²SCAN. HSE06's and rev-vdW-DF2's formation energies haven't been checked against measurements.", "r²SCAN": {"program": "VASP, shifted towards our DFT code", "charge": -1, "energy_eV": -0.44}, "HSE06": {"program": "our DFT code", "charge": -1, "energy_eV": -0.52, "by_charge_with_fermi_level_at_valence_band_top_eV": {"+1": -0.18, "−1": 1.01}}, "rev-vdW-DF2": {"program": "VASP, shifted towards our DFT code", "charge": -1, "energy_eV": -0.64}, "agreement": {"on_the_sign": "they agree", "spread_eV": 0.2, "spread_as_percent_of_the_mean_size": 38}}, "explaining_quantities": {"about": "These are for the first supercell, and the charges that came out stable, except those whose energy is only an estimate. Each functional relaxes from the last one's structure, and stops once it's predicted to gain under 8 meV more (16 in r²SCAN, after its first step), so distances may be a few hundredths of an Å off its own minimum, or still the last one's. One k-point can split bonds that should be equal, by as much as 6% for a soft centre in a narrow gap, and so a splitting of that size doesn't show a real distortion. A guest's move off its site may be false too. Orbitals are Kohn–Sham ones at the supercell's one k-point, which misses the band edges, and count from that functional's own valence-band top with no correction for the cell's charge, so they aren't transition levels. The nearest atoms needn't all be bonded.", "host_band_edges_on_r²SCAN's_structure_with_the_mean_potentials_aligned": {"r²SCAN": {"valence_band_top_eV": 0.0, "conduction_band_bottom_eV": 1.76}, "HSE06": {"valence_band_top_eV": -0.96, "conduction_band_bottom_eV": 2.07}}, "host_static_permittivity_in_r²SCAN_principal_values": [9.4, 9.4], "r²SCAN": {"moments_and_shares": "within VASP's atomic spheres", "nearest_atoms_of_the_replaced_atom_Å": {"O": [2.18, 2.19, 2.19, 2.19, 2.19, 2.19]}, "by_charge": {"+1": {"nearest_atoms_Å": {"O": [2.38, 2.43, 2.45, 2.47, 2.61]}, "guest_off_its_site_Å": 0.27, "largest_move_of_a_host_atom_Å": 0.93, "the_cell's_moment_μB": 0, "highest_filled_orbital": {"eV": -0.11, "percent_on_the_guest": 1}, "lowest_empty_orbital": {"eV": 2.77, "percent_on_the_guest": 2}}, "0": {"nearest_atoms_Å": {"O": [2.4, 2.4, 2.42, 2.42, 2.42, 2.46, 2.93]}, "guest_off_its_site_Å": 0.06, "largest_move_of_a_host_atom_Å": 0.31, "percent_of_the_trapped_carrier_on_the_guest": 1}, "-1": {"nearest_atoms_Å": {"O": [2.42, 2.42, 2.42, 2.43, 2.43, 2.44, 2.86]}, "guest_off_its_site_Å": 0.03, "largest_move_of_a_host_atom_Å": 0.26, "the_cell's_moment_μB": 0, "highest_filled_orbital": {"eV": -0.08, "percent_on_the_guest": 0}, "lowest_empty_orbital": {"eV": 2.91, "percent_on_the_guest": 1}}}}, "HSE06": {"moments_and_shares": "Hirshfeld's and Voronoi's, in our DFT code", "nearest_atoms_of_the_replaced_atom_Å": {"O": [2.18, 2.18, 2.18, 2.18, 2.19, 2.19]}, "by_charge": {"+1": {"nearest_atoms_Å": {"O": [2.38, 2.42, 2.43, 2.46, 2.67]}, "guest_off_its_site_Å": 0.23, "largest_move_of_a_host_atom_Å": 0.99, "the_cell's_moment_μB": 0, "highest_filled_orbital": {"eV": -0.05, "percent_on_the_guest": 1}, "lowest_empty_orbital": {"eV": 4.11, "percent_on_the_guest": 1}}, "-1": {"nearest_atoms_Å": {"O": [2.4, 2.41, 2.41, 2.41, 2.41, 2.42, 2.85]}, "guest_off_its_site_Å": 0.02, "largest_move_of_a_host_atom_Å": 0.24, "the_cell's_moment_μB": 0, "highest_filled_orbital": {"eV": -0.06, "percent_on_the_guest": 0}, "lowest_empty_orbital": {"eV": 4.23, "percent_on_the_guest": 0}}}}, "DD-RSH-CAM": {"moments_and_shares": "Hirshfeld's and Voronoi's, in our DFT code", "nearest_atoms_of_the_replaced_atom_Å": {"O": [2.18, 2.18, 2.18, 2.18, 2.19, 2.19]}, "by_charge": {"+1": {"nearest_atoms_Å": {"O": [2.38, 2.42, 2.42, 2.43, 2.73]}, "guest_off_its_site_Å": 0.19, "largest_move_of_a_host_atom_Å": 1.03, "the_cell's_moment_μB": 0, "highest_filled_orbital": {"eV": 0.06, "percent_on_the_guest": 0}, "lowest_empty_orbital": {"eV": 5.6, "percent_on_the_guest": 1}}, "-1": {"nearest_atoms_Å": {"O": [2.4, 2.41, 2.41, 2.41, 2.42, 2.42, 2.85]}, "guest_off_its_site_Å": 0.02, "largest_move_of_a_host_atom_Å": 0.24, "the_cell's_moment_μB": 0, "highest_filled_orbital": {"eV": 0.05, "percent_on_the_guest": 0}, "lowest_empty_orbital": {"eV": 5.71, "percent_on_the_guest": 0}}}}}, "structure": {"host": {"relaxed_in": "r²SCAN", "relaxed_by": "our DFT code", "cell": {"a": 3.311, "c": 25.765}, "sites": [["Zn", "3a", 0, 0, 0], ["In", "3a", 0, 0, 0.2157], ["Ga", "3a", 0, 0, 0.4317], ["O", "3a", 0, 0, 0.0977], ["O", "3a", 0, 0, 0.3553], ["O", "3a", 0, 0, 0.5074], ["O", "3a", 0, 0, 0.9235]], "starting_structure": "a calculated one from the Materials Project"}, "defect_in_r²SCAN": {"supercell_vectors_Å": [[-4.966, -8.601, 0.0], [4.966, -8.601, 0.0], [-1.655, -4.779, 8.588]], "the_16_nearest_atoms_from_the_guest_by_charge_Å": {"+1": [["O", 1.84, 1.16, 0.95], ["O", -1.9, 1.16, 0.85], ["O", -1.79, -0.97, -1.33], ["O", 1.81, -0.92, -1.36], ["O", 0.02, 2.09, -1.31], ["O", 0.61, -2.13, 1.38], ["O", -0.04, 0.07, -3.21], ["O", -0.11, 0.22, 3.3], ["In", 3.31, 0.1, -0.16], ["In", 1.76, -2.82, -0.38], ["In", 1.59, 2.97, -0.1], ["In", -3.37, 0.11, -0.29], ["In", -1.68, 2.93, -0.3], ["In", -1.8, -2.86, -0.42], ["Zn", 1.64, 1.1, 2.86], ["Zn", -0.4, -1.65, 3.04]], "0": [["O", -0.02, -2.15, 1.07], ["O", 1.85, 1.09, 1.07], ["O", -0.03, 2.12, -1.15], ["O", 1.83, -1.05, -1.18], ["O", -1.86, -1.03, -1.15], ["O", -1.85, 1.07, 1.22], ["O", 0.0, 0.0, -2.93], ["In", 1.65, -2.87, -0.05], ["In", 3.32, 0.0, -0.05], ["In", -1.67, -2.88, -0.07], ["In", 1.66, 2.89, -0.07], ["In", -1.67, 2.91, -0.02], ["In", -3.35, -0.01, -0.02], ["O", -0.02, 0.01, 3.48], ["Zn", 1.68, 0.99, 2.99], ["Zn", -0.02, -1.95, 2.99]], "-1": [["O", 1.87, -1.08, -1.09], ["O", 0.0, 2.16, -1.1], ["O", -1.87, -1.08, -1.1], ["O", -1.86, 1.07, 1.14], ["O", -0.01, -2.14, 1.16], ["O", 1.85, 1.08, 1.16], ["O", 0.01, 0.0, -2.86], ["In", 1.66, -2.88, 0.05], ["In", 3.33, 0.0, 0.05], ["In", 1.66, 2.88, 0.03], ["In", -1.67, -2.88, 0.04], ["In", -1.67, 2.89, 0.05], ["In", -3.34, 0.0, 0.04], ["Ga", 0.0, 1.93, -2.98], ["Ga", -1.67, -0.97, -2.98], ["Ga", 1.68, -0.97, -2.98]]}}}, "notes": {"on all the methods": ["Charges from +1 to −1 were calculated, in a supercell of 63 atoms whose images lie 9.9 Å apart. There, at one mean-value k-point, away from Γ, VASP relaxed 34 defect structures with PBEsol, and then, with r²SCAN, the best at each charge that the defect held. A relaxation stops, often at its first step in the second functional, once it is predicted to gain under 4 meV more in the first or 8 meV in the second (16 after its first step), and that gain is counted. One that runs out of steps may have up to 50 meV left. The size correction (after Kumagai and Oba) uses a static permittivity of 9.4 to 13.0 by axis. Of the structures in PBEsol, 4 began from random distortions, at a charge of −1. Where PBEsol left other forms near the best there, the lowest few were relaxed in r²SCAN too. Next, one in PBEsol began from the best structure of a nearby charge. Last, at +1, twelve in PBEsol began with two of the host's O atoms joined, which led to a lower state at a charge of +1. That stage, with its finds carried to nearby charges, lowered the first supercell's own state by 0.98 eV at +1. Since the first supercell's size can decide between close structures, one more of them, at a charge of −1, was relaxed in r²SCAN in a larger one too. No clearly lower state came of that.", "This Sr has no valence electron left to give once the defect's charge is −1, so at +1 the further holes are on the host's atoms.", "Only the nearest neighbours are listed, so longer bonds may be left out.", "Every value leaves out spin–orbit coupling, which in r²SCAN narrows the host's gap by 0.02 eV (1%).", "The host was relaxed with its symmetry kept. On a coarser k-mesh that both codes took, VASP's gap with the supercell's PAW files differs from our DFT code's in HSE06 by −0.051 eV (−1.7%), and in DD-RSH-CAM by −0.065 eV (−1.5%). The conduction-band bottom is set by our DFT code's gap, so depths below it from VASP's cells would change by as much against VASP's own.", "DD-RSH-CAM's share of exact exchange comes from the electronic permittivity in r²SCAN, and wasn't made self-consistent. Fitted to the screening in the random-phase approximation on r²SCAN's bands, its inverse range is 1.45 Å⁻¹.", "The search can still miss a lower structure. In 91 settled defects of a random sample, twelve further random starting structures at each charge that they held lowered the least energy at some Fermi level by over 0.1 eV in 11, in r²SCAN's first supercell. The median of those falls was 0.4 eV (17% of the gap), and the largest 1.9 eV. Counting unstable charges too, 27 of 424 states fell by over 0.1 eV. This record's values include no such further random structures.", "To scale any error here, 0.1 eV is 3.3% of this crystal's gap in HSE06. The tests and other runs of ours that the methods' notes cite mostly used earlier builds of the programs."], "on r²SCAN": ["Aligned by the mean electrostatic potential, HSE06's valence-band top lies 0.96 eV below r²SCAN's, and its conduction-band bottom 0.32 eV above r²SCAN's, whose gap is 1.76 eV with the supercell's settings. Unless it is said below, a deep level stays put while those edges move, so its depth changes by that edge's shift.", "With r²SCAN, VASP also relaxed the states that are stable or nearly so in a larger supercell, of 175 atoms whose images lie 12.8 Å apart, and corrected them likewise. That changed their energies by −0.07 eV at +1, −0.03 eV at 0 with the hole trapped and −0.08 eV at −1. The results include those changes, while the structures and the relaxation that follows a capture are the first cell's. Any other charge takes the change of the nearest one that was repeated without a trapped carrier. Counting from the valence-band top, the first cell alone gave (+1/0) unsettled at 0.17 eV; (0/−1) at 0.74 eV.", "The level (+1/0) isn't settled, since if the localised hole comes out too deep, it comes out too near the valence band. The crossing (+1/−1) doesn't depend on that, and lies 0.45 eV above the valence-band top. At the level (0/−1) the hole is localised on and around one Zn (one with 4 O neighbours). Its energy is taken from the orbital that it empties, in the distorted cell with that orbital filled, since r²SCAN would spread it out, and moves with the valence-band top from r²SCAN to HSE06.", "At a charge of −1, it has 7 O at 2.42 to 2.86 Å, where In had 7 O at 2.19 to 3.04 Å. At a charge of 0 the defect has the localised hole. 30% of its orbital is on one Zn, with 51% in all on four O nearby. The Zn's 4 bonds to O, of 1.93 to 1.99 Å, change by between −0.05 and +0.02 Å.", "These energies put the crystal 22 meV per atom above its competing phases of other formulas, which is within the functional's error, so it is taken as level with them, which narrows the chemical potentials' range or fixes them.", "The following capture's numbers are only for information, and aren't settled, since the carrier is loosely trapped, and in an earlier test in GaN such a one's emission came out 0.8 eV too low, or 23% of its gap. At a charge of 0 the defect can capture an electron from the conduction-band bottom, which frees 2.33 eV. The atoms then move, by 2.3 amu^½ Å in mass-weighted distance, and give 0.74 eV to phonons, so the emission peaks at 1.59 eV. Of that relaxation, 0.30 eV is the correction for the cell's size, mostly for the ions' polarisation beyond it. The motion and its forces are only those within the cell. By the forces that set off that motion, the phonons' mean energy is 58 meV, and so the Huang–Rhys factor is 13. That makes the band 0.49 eV wide at half its height in the cold, and 0.54 eV at 300 K. The two states' parabolas cross 0.85 eV up, which is the classical barrier to capture without light. Any error in HSE06's gap passes into these energies.", "By this method a hole also traps itself in the perfect crystal, by perhaps 0.25 eV, so no more than the rest of its depth binds it to the defect.", "These numbers aren't settled, and are only for information. Counted from the valence-band top, the runs put the level (+1/0) at 0.20 eV.", "O₂ is taken as no richer than at 1000 K and 1 bar, and all else is at 0 K.", "In GaN, two holes that spread as far over their neighbours as this one still came out about 0.2 eV too deep, or 6% of its gap, in the larger supercell. The charge 0 is stable by only 0.25 eV, which is within this method's error, so it may not be stable at all. HSE06 often makes so wide a gap too narrow, by a few tenths of an eV or, in the widest, by over 2 eV, so levels may lie further from one edge or both than is given, and one just inside the true gap may be missed. The edges' error also passes into the formation energies of charged states, and of those with a shallow or localised carrier.", "The search didn't go past a charge of +1, at which two O are bonded to each other. Such a state can often take a further hole, so a higher charge may be stable.", "The chemical potentials rest on energies at 0 K in r²SCAN, by our DFT code, of the elements, the host and any competing phases, each relaxed within its symmetry and searched for lower magnetic states in small cells. Those phases were picked from lists of known and predicted crystals by earlier calculations and learned potentials' estimates, so one may have been missed. Unmeasured cells that seem to be only the host with a little of the guest weren't counted.", "Between the charges +1 and −1 this Sr's Bader charge changes by only 0.02 e, so the carriers that make that difference probably lie mostly on the host's atoms."], "on HSE06": ["Our DFT code then relaxed the perfect cell and three of the defect's structures in HSE06, on the same lattice. The perfect cell's atoms moved by up to 0.01 Å, which gained 0.02 eV, and the defect's structures were given the same moves beforehand. The valence-band top and the gap of 3.06 eV are HSE06's by our DFT code for the crystal's own cell, whose atoms were relaxed likewise, but on a k-mesh and with its symmetry kept. That widened the gap by 0.03 eV.", "At each structure's end our DFT code searched for a lower electronic state, with the net spin free. The atoms were held in that search, so it can miss a state that is lower only once they have moved. For the states that count it found none more than 0.03 eV lower.", "With r²SCAN, VASP also relaxed the states that are stable or nearly so in a larger supercell, of 175 atoms whose images lie 12.8 Å apart, and corrected them likewise. That changed their energies by −0.07 eV at +1, −0.03 eV at 0 and −0.08 eV at −1. HSE06 wasn't run in that cell, and its energies at those charges are given the same changes. Any other charge takes the change of the nearest one that was repeated without a trapped carrier. Where its own hole is spread and not trapped, that state takes the change of the one without it.", "As the Fermi level rises through the gap, the defect's charge goes from +1 to −1. (+1/−1) lies 0.60 eV above the valence-band top and 2.46 eV below the conduction-band bottom. It takes more than one electron at once (negative U), and there the charge 0 lies 0.19 eV higher.", "Counting from the valence-band top, the study from r²SCAN's energies, in HSE06's gap of 3.03 eV on r²SCAN's structure, has (+1/0) unsettled at 0.20 eV; (0/−1) at 0.70 eV. That study's energy at a charge of 0 isn't plain r²SCAN's, whose self-interaction tends to spread a carrier. The trapped hole's energy is taken from its orbital, as calculated in the same structure without that carrier.", "At a charge of −1, it has 7 O at 2.40 to 2.85 Å, where In had 7 O at 2.18 to 3.03 Å.", "The defect's own relaxation in HSE06 gained 0.09 eV at +1, 0.03 eV at 0 and 0.02 eV at −1. With self-interaction taken out, the study in r²SCAN traps a hole 0.70 eV from the valence-band top, at a charge of 0. Methods can differ by half an eV or more on such a carrier, even on one structure.", "The following capture's numbers are only for information, and aren't settled, since one of its two states isn't counted as stable. At a charge of 0 the defect can capture an electron from the conduction-band bottom, which frees 2.65 eV. The atoms then move, by 2.2 amu^½ Å in mass-weighted distance, and give 0.69 eV to phonons, so the emission peaks at 1.95 eV. Of that relaxation, 0.28 eV is the correction for the cell's size, mostly for the ions' polarisation beyond it. The motion and its forces are only those within the cell. By the forces that set off that motion, the phonons' mean energy is 52 meV, and so the Huang–Rhys factor is 13. That makes the band 0.45 eV wide at half its height in the cold, and 0.51 eV at 300 K. The two states' parabolas cross 1.4 eV up, which is the classical barrier to capture without light. Any error in HSE06's gap passes into these energies. This capture is at the level (0/−1), 0.41 eV above the valence-band top and 2.65 eV below the conduction-band bottom. That isn't among the levels above, since the state at a charge of 0 misses being stable by 0.19 eV where it comes nearest. In that state, with one unpaired electron and 37% of the atoms' spin on one O, it has 7 O at 2.40 to 2.92 Å, where In had 7 O at 2.18 to 3.03 Å.", "HSE06 often makes so wide a gap too narrow, by a few tenths of an eV or, in the widest, by over 2 eV, so levels may lie further from one edge or both than is given, and one just inside the true gap may be missed.", "The search didn't go past a charge of +1, at which two O are bonded to each other. Such a state can often take a further hole, so a higher charge may be stable."], "on DD-RSH-CAM": ["Our DFT code then relaxed the perfect cell and three of the defect's structures in DD-RSH-CAM, on the same lattice. The perfect cell's atoms moved by up to 0.02 Å, which gained 0.06 eV, and the defect's structures were given the same moves beforehand. The valence-band top and the gap of 4.49 eV are DD-RSH-CAM's by our DFT code for the crystal's own cell, whose atoms were relaxed likewise, but on a k-mesh and with its symmetry kept. That widened the gap by 0.06 eV. DD-RSH-CAM's share of exact exchange falls from 100% at short range to 24% at long range, which is the inverse of the crystal's electronic permittivity, and is half way between at 0.3 Å.", "At each structure's end our DFT code searched for a lower electronic state, with the net spin free. The atoms were held in that search, so it can miss a state that is lower only once they have moved. For the states that count it found none more than 0.03 eV lower.", "With r²SCAN, VASP also relaxed the states that are stable or nearly so in a larger supercell, of 175 atoms whose images lie 12.8 Å apart, and corrected them likewise. That changed their energies by −0.07 eV at +1, −0.03 eV at 0 and −0.08 eV at −1. DD-RSH-CAM wasn't run in that cell, and its energies at those charges are given the same changes. Any other charge takes the change of the nearest one that was repeated without a trapped carrier. Where its own hole is spread and not trapped, that state takes the change of the one without it.", "As the Fermi level rises through the gap, the defect's charge goes from +1 to −1. (+1/−1) lies 1.72 eV above the valence-band top and 2.77 eV below the conduction-band bottom. It takes more than one electron at once, but there the charge 0 lies 0.03 eV higher, so near that a negative U isn't shown.", "Counting from the valence-band top, the study from r²SCAN's energies, in HSE06's gap of 3.0 eV, has (+1/0) unsettled at 0.20 eV; (0/−1) at 0.70 eV. That puts (0/−1) 2.33 eV below HSE06's conduction-band bottom. That study's energy at a charge of 0 isn't plain r²SCAN's, whose self-interaction tends to spread a carrier. The trapped hole's energy is taken from its orbital, as calculated in the same structure without that carrier.", "At a charge of −1, it has 7 O at 2.40 to 2.85 Å, where In had 7 O at 2.18 to 3.02 Å.", "The defect's own relaxation in DD-RSH-CAM gained 0.21 eV at +1, 0.57 eV at 0 and 0.02 eV at −1. With self-interaction taken out, the study in r²SCAN traps a hole 0.70 eV from the valence-band top, at a charge of 0. Methods can differ by half an eV or more on such a carrier, even on one structure.", "The following capture's numbers are only for information, and aren't settled, since one of its two states isn't counted as stable. At a charge of 0 the defect can capture an electron from the conduction-band bottom, which frees 2.80 eV. The atoms then move, by 3.1 amu^½ Å in mass-weighted distance, and give 1.22 eV to phonons, so the emission peaks at 1.58 eV. Of that relaxation, 0.32 eV is the correction for the cell's size, mostly for the ions' polarisation beyond it. The motion and its forces are only those within the cell. By the forces that set off that motion, the phonons' mean energy is 43 meV, and so the Huang–Rhys factor is 28. That makes the band 0.54 eV wide at half its height in the cold, and 0.65 eV at 300 K. The two states' parabolas cross 0.51 eV up, which is the classical barrier to capture without light. Any error in DD-RSH-CAM's gap passes into these energies. This capture is at the level (0/−1), 1.69 eV above the valence-band top and 2.80 eV below the conduction-band bottom. That isn't among the levels above, since the state at a charge of 0 misses being stable by 0.03 eV where it comes nearest. In that state, with one unpaired electron and 88% of the atoms' spin on one O, it has 7 O at 2.33 to 2.84 Å, where In had 7 O at 2.18 to 3.02 Å.", "In our tests on oxides of Zn, Cd or main-group metals, DD-RSH-CAM's gap was usually wider than the measured one, in nine of them by 0.7 eV on average. So this gap may be too wide, and levels may lie nearer one edge or both than is given."]}, "run_times": ["HSE06 single point, with a search for lower states, in our DFT code, 2 runs (63 atoms): 95 to 171 s each on 8 vCPUs (AMD EPYC).", "HSE06 relaxation, with a search for lower states, in our DFT code, 2 runs (63 atoms): 124 to 294 s each on 8 vCPUs (AMD EPYC).", "HSE06 band edges of the host in our DFT code (7 atoms): 11 s on 16 vCPUs (AMD EPYC).", "HSE06 relaxation of the host's own cell in our DFT code (7 atoms): 36 s on 8 vCPUs (AMD EPYC).", "HSE06 band edges of the host in our DFT code (7 atoms): 19 s on 8 vCPUs (AMD EPYC).", "HSE06 relaxation, with a search for lower states, in our DFT code, 2 runs (63 atoms): 18 to 29 s each on one H200.", "DD-RSH-CAM single point, with a search for lower states, in our DFT code (63 atoms): 296 s on 8 vCPUs (AMD EPYC).", "DD-RSH-CAM relaxation, with a search for lower states, in our DFT code, 2 runs (63 atoms): 214 to 518 s each on 8 vCPUs (AMD EPYC).", "DD-RSH-CAM band edges of the host in our DFT code (7 atoms): 19 s on 16 vCPUs (AMD EPYC).", "DD-RSH-CAM relaxation of the host's own cell in our DFT code (7 atoms): 60 s on 8 vCPUs (AMD EPYC).", "DD-RSH-CAM band edges of the host in our DFT code (7 atoms): 63 s on 8 vCPUs (Intel Xeon).", "DD-RSH-CAM relaxation, with a search for lower states, in our DFT code, 2 runs (63 atoms): 33 to 54 s each on one H200.", "DD-RSH-CAM single point, with a search for lower states, in our DFT code (63 atoms): 14 s on one H200.", "HSE06 single point of a reference in our DFT code, 2 runs (1 atoms): 17 to 26 s each on 8 vCPUs (AMD EPYC).", "r²SCAN single point, with a search for lower states, in our DFT code, 4 runs (63 atoms): 30 to 39 s each on 8 vCPUs (AMD EPYC).", "r²SCAN single point of a reference in our DFT code, 2 runs (1 atoms): 3 to 4 s each on 8 vCPUs (AMD EPYC)."]}